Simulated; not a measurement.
{"formula": "Ni6SbSe2", "space_group": "I4mm", "property": "Mössbauer parameters", "of": {"nucleus": "121Sb"}, "method": {"name": "r²SCAN", "program": "dft", "known_error": "In our tests its isomer shifts missed 16 measured ones by 0.5 mm/s on average, and its quadrupole couplings missed 83 measured ones of various elements, three of them Sb's, by 10% in the median."}, "notes": ["The parameters are for atoms at rest. Velocities are for the γ ray of 37.13 keV. The coupling is eQVzz, for the ground level's tabulated quadrupole moment Q of −543 mb (Stone, IAEA, INDC(NDS)-0833, 2021).", "The hyperfine field rests on the calculated magnetic order, leaves out its orbital and dipolar parts, and isn't given as a value. At Sb in Pd₂MnSb it was 15% too large (Phys. Rev. C 13, OSTI 7362589).", "The isomer shift is against InSb, from the density at the nucleus by a straight line that is fitted to the measured shifts of 16 sites. In our tests that line put InSb itself at +0.47 mm/s, and not at zero. How well it ranks similar crystals hasn't been tested.", "Spin–orbit coupling is left out, which can move the gradients at and beside Sb. In our tests it moved some heavy elements' by next to nothing, and Bi's in Bi₂Se₃ by over half.", "The gradients are those of the magnetic state, whose order, uneven filling of the orbitals or slight distortion can give a site a gradient or an asymmetry that the structure's symmetry forbids."], "caution": "Some of these results are doubtful; see the notes after them.", "structure": {"cell": {"a": 3.686, "c": 18.436}, "sites": [["Ni", "2a", 0, 0, 0], ["Ni", "2a", 0, 0, 0.3], ["Ni", "4b", 0, 0.5, 0.0992], ["Ni", "4b", 0, 0.5, 0.3991], ["Sb", "2a", 0, 0, 0.498], ["Se", "2a", 0, 0, 0.176], ["Se", "2a", 0, 0, 0.8158]], "relaxed_in": "r²SCAN", "starting_structure": "a calculated one, made by putting other elements into a structure from the Materials Project or the Crystallography Open Database and relaxing it with the learned potential PET-OMat"}, "values": {"sites": {"Sb": {"isomer_shift_mm_per_s": 3.44, "quadrupole_coupling_mm_per_s": -0.19, "Vzz_1e21_V_per_m2": 0.43, "asymmetry": 0, "Vzz_axis": "along c", "contact_hyperfine_field_T": null}}}, "ground_state": {"method": "r²SCAN", "program": "dft", "energy_above_hull_meV_per_atom": 48, "magnetic_order": "ferromagnetic", "kind_of_order_is_decided_in_this_method": false}, "notes_on_the_results": {"notes": ["At Sb, a coarser mesh of k-points changes the quadrupole coupling by 0.03 mm/s.", "At Sb the calculation gives a contact hyperfine field of +5.6 T, counted as positive along the crystal's net spin moment.", "By Löwdin's projections, Sb's valence shell holds 1.58 s and 3.69 p electrons, of which the p orbital along the axis of Vzz holds 1.24 electrons, and the two across it 1.22 each on average. These counts move charge from anions to cations, so they compare only between sites with like neighbours, and to about 0.03 electron. In our tests an imbalance of under 0.2 electron followed the gradient poorly. In a few test crystals an s electron was worth about −19 mm/s of shift, and a p electron +1.", "The remaining notes are on the crystal's structure and ground state.", "The magnetic order is undecided, since the lowest states are too close to rank with confidence. DFT often gives a metal weak moments that the real one lacks, so this one's may not be real."]}, "run_times": {"this_property": ["r²SCAN single point with electric field gradients, 2 runs (9 atoms, spin-polarised): 97 s (1,600 k-points) and 4.3 min (3,456 k-points) on 16 vCPUs (AMD EPYC).", "r²SCAN single point (9 atoms, 784 k-points, spin-polarised): 4.2 min on 4 vCPUs (AMD EPYC).", "Together these used 1.8 vCPU-hours."]}}